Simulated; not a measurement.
{"formula": "PtSb2", "space_group": "Pnnm", "property": "Bader charges", "method": {"name": "r²SCAN, with Bader's analysis of the density", "program": "our DFT code", "known_error": "In our tests on over 100 crystals, our DFT code's and VASP's mean charges of an element differed by 0.01 e in the median, and by about 0.3 e at most, in perchlorates, where our DFT code's match a calculation with all the electrons."}, "notes": ["A Bader charge is not an oxidation state: in a salt it's usually smaller, and in an alloy it also counts how the atoms share the space.", "Our own script averages the atoms' charges, and gives any maximum of the density on a bond between two like atoms of a non-metal or metalloid to those atoms.", "Electrons between the atoms, as in an electride, count as an atom's unless the density has a maximum there.", "The values leave out spin–orbit coupling."], "caution": "The crystal's structure or ground state is in some doubt; see the notes after the results.", "structure": {"cell": {"a": 5.335, "b": 6.508, "c": 4.117}, "sites": [["Pt", "2a", 0, 0, 0], ["Sb", "4g", 0.2148, 0.3701, 0]], "relaxed_in": "r²SCAN", "starting_structure": "a calculated one from the Alexandria database"}, "values": {"mean_charges_e": {"Pt": -0.9, "Sb": 0.45}, "mean_basin_volumes_Å3": {"Pt": 23.2, "Sb": 24.1}}, "ground_state": {"method": "r²SCAN", "program": "our DFT code", "energy_above_hull_meV_per_atom": 7, "magnetic_order": "none"}, "notes_on_the_results": {"notes": ["The remaining notes are on the crystal's structure and ground state.", "The crystal lies 7 meV per atom above another structure of this formula, a measured one (COD 9012348) in space group Pa-3."]}, "run_times": {"this_property": ["Our DFT code, r²SCAN single point with Bader charges (6 atoms, 630 k-points): 24 s on 4 vCPUs (AMD EPYC)."]}}